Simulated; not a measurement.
{"formula": "Rb2MnMoN4", "space_group": "C2", "property": "magnetic ground state among collinear orders", "method": {"name": "r²SCAN", "program": "dft", "known_error": "On metals of V to Ni other than oxides and halides in our tests, it told rightly whether a magnet has a net moment or is an antiferromagnet in 82 of 96, made strong magnets' net moments 14% too large on average, and gave moments to 13 of 22 that have no magnetic order. Its competing phases and elements may have used any of our builds. Put on one zero, their energies agreed within 0.13 meV per atom in nine of ten, but about one magnetic run in fifty ended in another state."}, "notes": ["The moments are spins alone, and a site's is that within a sphere whose radius is about 0.4 of its atom's shortest bond.", "A label such as Mn1 counts that element's sites, in the structure's order.", "The polarisation is averaged over about 0.1 eV.", "Moments that are too large can reverse the polarisation's sign, as they do in iron.", "In our tests r²SCAN made most magnetic metals' net moments too large, a few by over half. A weak moment can be several times too large, and even a large one may not be real."], "caution": "Some of these results are doubtful; see the notes after them.", "values": {"magnetic_order": "ferrimagnetic", "kind_of_order_is_decided_in_this_method": false, "net_moment_μB_per_formula_unit": 0.99, "magnetisation_T": 0.081, "site_moments_μB": {"Mn1": 2.58, "Mn2": -1.08, "Mo": 0.13, "N4": -0.09, "N1": -0.09}, "spin_polarisation_at_fermi_level_percent": 78}, "structure": {"cell": {"a": 8.397, "b": 8.383, "c": 8.064, "beta": 90.46}, "sites": [["Rb", "2a", 0, 0, 0], ["Rb", "2b", 0, 0.4444, 0.5], ["Rb", "4c", 0.2253, 0.7261, 0.2608], ["Mn", "2a", 0, 0.4518, 0], ["Mn", "2b", 0, 0.9976, 0.5], ["Mo", "4c", 0.2291, 0.7248, 0.7555], ["N", "4c", 0.0878, 0.5795, 0.8388], ["N", "4c", 0.1155, 0.8796, 0.6322], ["N", "4c", 0.1243, 0.1186, 0.381], ["N", "4c", 0.1667, 0.3211, 0.0726]], "relaxed_in": "r²SCAN", "starting_structure": "a calculated one from the Open Quantum Materials Database"}, "ground_state": {"method": "r²SCAN", "program": "dft", "energy_above_hull_meV_per_atom": 57}, "notes_on_the_results": {"notes": ["By their coarse meshes of k-points, the list's energies can be several meV off.", "The crystal's relaxation began in space group I-4 with 8 atoms in the primitive cell, and didn't keep that symmetry.", "The magnetic order is undecided, since the states that were compared may fill their orbitals differently. The values are for the one that ends lowest. Spins are opposed in all of the Mn1–Mn2 pairs at 5.55 Å and in all at 5.81 Å.", "This is the lowest state found from 16 collinear starts. The list's distances and energies, per Mn, are from rougher runs with fewer k-points, on one structure from earlier in the search, far from the final one. With the two compared states relaxed and with the full k-points, this state lies 104 meV per Mn below parallel spins.", "This order drops a symmetry axis through the Mn ions, whose partly filled d level can then take a filling of its orbitals that parallel spins may have missed. So its difference from parallel spins may not be a coupling of the spins, and the order is in doubt.", "Parallel spins gain 12.8 meV per Mn on leaving the crystal's symmetry, under which the electrons share a degenerate level's orbitals equally. That comes from filling some of those orbitals rather than others, together with the distortion, and mostly from the filling if the atoms hardly move. The comparison of the orders allows for it.", "Without a U, r²SCAN may turn an insulating nitride with moments into a metal: in our tests HSE06 opened a gap of over 0.3 eV in 12 of 40 such metals."]}}